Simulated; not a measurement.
{"formula": "Y5Pd2Sb", "space_group": "I4/mcm", "property": "plasma frequency and Fermi velocity", "method": {"name": "r²SCAN", "program": "The DFT code and BoltzTraP2 26.3.1", "known_error": "In our tests on 28 metals, its plasma frequencies missed the measured ones by 13% in the median and were mostly too high, most of all in the magnets Fe and FeSn, at 1.7 and 2.6 times the measured."}, "notes": ["BoltzTraP2 interpolated the bands from 2266 irreducible k-points. The sums over the Fermi surface are at 300 K, without spin–orbit coupling. The plasma frequency is Drude's, unscreened. All electrons are taken to have one mean free path λ, which isn't calculated. Correlations that make electrons heavier are left out."], "structure": {"cell": {"a": 7.767, "c": 13.651}, "sites": [["Y", "4c", 0, 0, 0], ["Y", "16l", 0.1558, 0.6558, 0.1425], ["Pd", "8h", 0.3635, 0.8635, 0], ["Sb", "4a", 0, 0, 0.25]], "relaxed_in": "r²SCAN", "starting_structure": "a calculated one from the Materials Project"}, "values": {"plasma_frequency_eV": 1.89, "rms_fermi_velocity_1e5_m_per_s": 2.42, "resistivity_times_mean_free_path_1e-16_ohm_m2": 35.7, "lowest_plasma_frequency_eV": 1.83, "highest_plasma_frequency_eV": 2.0, "resistivity_times_mean_free_path_along_best_axis_1e-16_ohm_m2": 33.2, "resistivity_times_mean_free_path_along_worst_axis_1e-16_ohm_m2": 37.1}, "ground_state": {"method": "r²SCAN", "program": "dft", "energy_above_hull_meV_per_atom": 4, "magnetic_order": "none"}, "notes_on_the_results": {"notes": ["The plasma frequency is 1.83 eV in the ab plane and 2.00 along c, with a root mean square of 1.89. On their own k-mesh, these sums have 0.60 states per eV and atom at the Fermi level.", "The resistivity times λ is 37.1 × 10⁻¹⁶ Ω m² in the ab plane and 33.2 along c, with a harmonic mean of 35.7."]}, "run_times": {"this_property": ["r²SCAN single point with band energies, 13 runs (16 atoms, 5×5×5 k-mesh): from 13 s (bands at 27 k-points) to 2.7 min (bands at 755 k-points) on 16 vCPUs (AMD EPYC), summing to 10 min.", "BoltzTraP2, band interpolation and Boltzmann transport, 6 runs (16 atoms, 11 bands): from 3 s (27 irreducible k-points) to 50 s (2,266 irreducible k-points) on 4 vCPUs (AMD EPYC), summing to 74 s.", "Together these used 2.9 vCPU-hours."]}}